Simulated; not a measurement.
{"reaction": "[TaOF₃(OH)(H₂O)]⁻ + HF ⇌ [TaF₄(OH)₂]⁻ + H₂O", "what": "Exchange of hydroxide, oxide or water for HF, to give Ta(V) with 4 × fluoride, at a net charge of −1", "ligand": {"name": "fluoride", "as_a_neutral_molecule": "HF", "SMILES_without_its_movable_protons,_and_with_its_donors_numbered": "[F-:1]"}, "about": "An equilibrium in water at 25 °C and infinite dilution, of the sort that decides what wet etches, cleans and polishes dissolve and keep in solution. A complex here has one central atom, and is given in its lowest form found, with whatever number of bound waters that has. Ions and ligands are crossed to fill series, so many of these species would really precipitate, polymerise or react further, or form too slowly to be seen, and none of that is considered.", "series": ["Exchange of hydroxide, oxide or water for HF, to give M(V) with 4 × fluoride, at a net charge of −1", "Exchange of hydroxide, oxide or water for L, with a charge of 0, to give Ta(V) with 4 × L, at a net charge of −1", "Exchange of hydroxide, oxide or water for HF, to give Ta(V) with n × fluoride, at a net charge of −1", "Exchange of hydroxide, oxide or water for HF, to give Ta(V) with 4 × fluoride, at a net charge of q"], "method": {"solvent": "There are two models of the water, both inside a continuum. The fuller one gives each solute 12 explicit outer waters, beyond any that are bound to its centre. The other has no outer waters. The continuum has no hydrogen bonds, and hydrates small or highly charged ions too weakly, so without outer waters a reaction that neutralises charge is often too favourable by many powers of ten.", "structures": "The learned potential OrbMol-v2, with a cheap continuum and corrections from DFT, searched the number of bound waters, the donors, the protons' places, the shape and the conformation. The lowest forms were then relaxed in B3LYP-D4 by PySCF, in C-PCM water with SMD's radii, with def2-SVP on H to F, def2-TZVP on heavier atoms (less the main groups' f functions), and diffuse functions on N, chalcogens and halogens. They were ranked by their free energy in ωB97M-V, the main method, less 8 kJ/mol for each bound water, which is our estimate of its gain from outer waters. The lowest was given outer waters, as were any close second and any likely form with one or two more bound waters, which may last only among outer ones. The lowest of those was then taken, by that method and the potential's vibrations, or by DFT's own where those were in doubt. It's used in every method. The model with no outer waters uses the form from which that cluster was begun, which needn't be its own lowest. Except under its clusters, a species is described below as it is with no outer waters.", "outer_waters": "The learned potential searched about 250 arrangements of the outer waters on that form, and B3LYP-D4 relaxed the whole of the likeliest cluster in which the solute keeps its protons and ligands. Its vibrations are from one-sided differences of DFT's forces, less the potential's estimate of their anharmonic error. A solute X has the chemical potential of X(H₂O)₁₂, less that of (H₂O)₁₂ at a twelfth of the liquid's concentration. One minimum so stands for the liquid's many arrangements. Bound waters may come off as it relaxes, which leaves more than 12 outer ones, and those further ones are subtracted at water's own chemical potential. The solute's conformation isn't searched again among the waters, so it may keep an inner hydrogen bond that they would really open. A free ligand, or an ion with only water's ligands, usually has the mean of two or three independent searches. Any CCSD(T) value with outer waters is ωB97M-V's, plus what CCSD(T) changes in the reaction without them, in which each proton is for this counted as H₃O⁺ less H₂O. There is none if a species has another form among the waters.", "free_energies": "All methods share the terms for nuclear motion: a rigid rotor with B3LYP-D4's unscaled harmonic vibrations, from differences of its forces, with Grimme's free-rotor entropy for modes under about 100 cm⁻¹. Small imaginary wavenumbers, which waters' nearly free turns often give, count as real. The terms include the spin's multiplicity and the symmetry number, which for a complex and its clusters is that of its donors on the nearest ideal polyhedron, halved if it's chiral and its ligand isn't. A linear complex has the whole molecule's, if that is larger. Other forms, conformers and orbital degeneracy aren't counted. Solutes are at 1 mol/L, and water is the pure liquid.", "stand_ins": "So it searched again, with a closed-shell element standing in for the centre, for the forms and outer waters of [TaOF₃(OH)(H₂O)]⁻, and for the forms and outer waters of [TaF₄(OH)₂]⁻. DFT relaxed both results with the real element, and the second was taken if it was clearly lower or a new form.", "energies": "Final energies are single points by PySCF, in the def2-TZVPD basis with density fitting, in SMD's continuum of water at 25 °C, with SMD18's radii for Br and I and at least 2 Å for each metal. Elements past Kr have def2's scalar-relativistic core potentials, and there is no other relativity, no spin–orbit coupling and no counterpoise correction. The second continuum is C-PCM, with 1.2 times the van der Waals radii (1.32 Å for H, and at least 2.4 Å for metals) and no surface tensions. The values in a vacuum are on the same structures. There most ions with two or more negative charges don't bind their last electrons, which only the basis holds in. CCSD(T) is a composite estimate of its basis limit in a vacuum, with ωB97M-V's solvation energy added: Hartree–Fock in quadruple zeta, MP2's correlation extrapolated from triple and quadruple zeta (both by PySCF), and Psi4's DLPNO-CCSD(T) less its local MP2 in triple zeta, with its normal cut-offs, but for a tight one on pairs and looser ones on triples. The bases are jun-cc-pV(n+d)Z for H, B to F and Al to Cl, cc-pwCVnZ for the d block, and aug-cc-pwCVnZ less its highest diffuse shell for the heavier p block, with core potentials from Cu on. The d block's outer cores and the heavier p block's d shells are correlated, and other cores are frozen. On 14 small reactions of ours, the local approximation was 0.014 eV (0.6% of their mean size) from canonical CCSD(T) on average, and at most 0.04 eV (3%), and bound every complex a little too weakly. The local approximation can err more for a metal's oxo ions than for other species. On seven such reactions it was within 0.04 eV of canonical CCSD(T) for four, and off by 1.0, 2.2 and 2.3 powers of ten for the rest, the last being for HMnO₄'s pKa with no outer waters, which it puts at −2.0 against the canonical −4.3 (about 50% off).", "water": "With outer waters, a water molecule's chemical potential is the step from (H₂O)₁₂ to (H₂O)₁₃, by the means of about 16 searches of each. Without them, it's that of one molecule in the continuum, at 55.34 mol/L.", "properties": "Charges, spins and Wiberg's bond orders are of ωB97M-V's orbitals in SMD, in intrinsic atomic orbitals that are built on the free atoms' Hartree–Fock orbitals. The frontier levels are that calculation's too, where the lowest empty one is often a diffuse state, and the dipole is about the centre of mass.", "tests": "Of 464 species that were searched again with twice the starts, 13 came out over 14 kJ/mol lower with outer waters, which is 2.5 powers of ten in a constant, and 13 as much higher. The largest fall was 25 kJ/mol. Of 925 searches of outer waters on ions that had several, 1 ended over 25 kJ/mol above their middle one, or the lower of two. Such a stray is left out, but wouldn't be noticed in a complex with a ligand, which nearly always has only one. In 189 reactions with no outer waters, ωB97M-V/def2-QZVPPD was 2.9 kJ/mol from the main method on average (4.2% of their free energies' mean size). In 189 reactions with no outer waters, ωB97M-V by Psi4 was 0.9 kJ/mol from the main method on average (1.3% of their free energies' mean size).", "runs": "The runs below include those on rival forms, whose warnings needn't apply to the forms that are used."}, "results": [{"model": "with 12 outer waters", "equation": "[TaOF₃(OH)(H₂O)]⁻ + HF ⇌ [TaF₄(OH)₂]⁻ + H₂O", "known_error": "We found too few measured constants of this sort to check it. As a rough guide, this is the check of our binding constants. Against 553 binding constants that were measured, or follow from measured constants, ωB97M-V's values with 12 outer waters were 2.5 powers of ten off on average (50% of their mean size), with a mean error of +1.8.", "scatter": "Independent searches of one solute's outer waters scatter by about 6 kJ/mol, which here is a standard deviation of about 1.5 in the value.", "log₁₀ K of exchange": {"ωB97M-V": 4.2, "PBE0-D3(BJ)": 4.2, "r²SCAN-D4": 3.3}}, {"model": "with no outer waters", "equation": "[TaOF₃(OH)(H₂O)]⁻ + HF ⇌ [TaF₄(OH)₂]⁻ + H₂O", "known_error": "We found too few measured constants of this sort to check it. As a rough guide, this is the check of our binding constants. Against 553 binding constants that were measured, or follow from measured constants, ωB97M-V's values with no outer waters were 9.3 powers of ten off on average (185% of their mean size), with a mean error of +9.3.", "log₁₀ K of exchange": {"ωB97M-V": 10.4, "PBE0-D3(BJ)": 9.9, "r²SCAN-D4": 10.9, "LC-ωPBE-D3(BJ)": 11.3}, "in_another_continuum": {"ωB97M-V in C-PCM": 11.9}}], "free_energy's_parts_kJ_per_mol": {"ωB97M-V energy in a vacuum": -122.7, "ωB97M-V SMD solvation": 55.8, "B3LYP-D4 nuclear motion, with spin and symmetry": 7.5, "total with no outer waters": -59.3, "ωB97M-V change to the model with outer waters": 35.4, "total with 12 outer waters": -23.9}, "species": [{"species": "[TaOF₃(OH)(H₂O)]⁻", "spin": "singlet", "coordination_number": 6, "shape": "distorted octahedral", "opposite_each_other": ["F and F", "F and OH", "H₂O and O"], "bonds_to_the_centre": [{"donor": "F", "B3LYP-D4_lengths_Å": [1.967, 1.968, 1.983], "ωB97M-V_bond_orders": [0.61, 0.61, 0.58]}, {"donor": "O", "B3LYP-D4_lengths_Å": [1.771], "ωB97M-V_bond_orders": [1.67]}, {"donor": "OH", "B3LYP-D4_lengths_Å": [1.974], "ωB97M-V_bond_orders": [0.8]}, {"donor": "H₂O", "B3LYP-D4_lengths_Å": [2.44], "ωB97M-V_bond_orders": [0.19]}], "ωB97M-V_charges_e": {"Ta": 2.0, "F, on average": -0.6, "OH": -0.48, "H₂O": 0.12, "O": -0.84}, "most_positive_proton": {"on": "O", "ωB97M-V_charge_e": 0.432, "B3LYP-D4_bond_length_Å": 0.971}, "ωB97M-V_levels_eV": {"highest filled": -10.812, "lowest empty": 0.832}, "ωB97M-V_dipole_D": 10.94, "ωB97M-V_SMD_solvation_energy_kJ_per_mol": -327.1, "CCSD_T1_diagnostic": 0.0184, "B3LYP-D4_zero_point_energy_kJ_per_mol": 118.6, "symmetry_number": 1, "searched": {"relaxations by the learned potential": 704, "constitutions ranked by DFT": 20, "forms that DFT began to relax": 17}, "other_forms": [{"form": "[TaF₃(OH)₃]⁻", "spin": "singlet", "shape": "octahedral", "donors": {"F": 3, "OH": 3}, "free_energy_above_it_with_no_outer_waters_kJ_per_mol": {"ωB97M-V": -3.8, "PBE0-D3(BJ)": -1.7, "r²SCAN-D4": -3.0, "LC-ωPBE-D3(BJ)": -6.7}}, {"form": "[TaOF₃(OH)]⁻", "spin": "singlet", "shape": "square pyramidal", "donors": {"F": 3, "OH": 1, "O": 1}, "free_energy_above_it_with_no_outer_waters_kJ_per_mol": {"ωB97M-V": 13.9, "PBE0-D3(BJ)": 7.3, "r²SCAN-D4": 14.3, "LC-ωPBE-D3(BJ)": 9.8}}], "forms_compared_with_outer_waters": {"about": "Each is from its own search, and as DFT left it. Their free energies are by ωB97M-V and the learned potential's vibrations, and are unsure by about 10 kJ/mol. ", "forms": [{"form": "[TaOF₃(OH)(H₂O)]⁻", "spin": "singlet", "shape": "octahedral", "donors": {"F": 3, "OH": 1, "H₂O": 1, "O": 1}, "free_energy_kJ_per_mol": 0}, {"form": "[TaF₃(OH)₃]⁻", "spin": "singlet", "shape": "octahedral", "donors": {"F": 3, "OH": 3}, "free_energy_kJ_per_mol": 15}, {"form": "[TaF₃(OH)₃(H₂O)]⁻", "spin": "singlet", "shape": "pentagonal bipyramidal", "donors": {"F": 3, "OH": 3, "H₂O": 1}, "free_energy_kJ_per_mol": 32}]}, "its_clusters_with_outer_waters": [{"hydrogen_bonds_given_to_the_outer_waters": 3, "hydrogen_bonds_taken_from_them": 7, "ωB97M-V_charge_on_them_e": -0.16, "B3LYP-D4_bonds_to_the_centre_Å": {"F": [1.967, 1.972, 1.991], "O": [1.783], "OH": [1.971], "H₂O": [2.338]}, "ωB97M-V_chemical_potential_less_that_with_no_outer_waters_kJ_per_mol": -12.3}]}, {"species": "HF", "spin": "singlet", "most_positive_proton": {"on": "F", "ωB97M-V_charge_e": 0.511, "B3LYP-D4_bond_length_Å": 0.936}, "ωB97M-V_most_negative_donor's_charge_e": -0.51, "ωB97M-V_levels_eV": {"highest filled": -14.327, "lowest empty": 2.126}, "ωB97M-V_dipole_D": 2.17, "ωB97M-V_SMD_solvation_energy_kJ_per_mol": -17.9, "CCSD_T1_diagnostic": 0.01, "B3LYP-D4_zero_point_energy_kJ_per_mol": 23.4, "symmetry_number": 1, "searched": {"relaxations by the learned potential": 88, "constitutions ranked by DFT": 1, "forms that DFT began to relax": 1}, "its_clusters_with_outer_waters": [{"hydrogen_bonds_given_to_the_outer_waters": 1, "hydrogen_bonds_taken_from_them": 2, "ωB97M-V_charge_on_them_e": 0.17, "ωB97M-V_chemical_potential_less_that_with_no_outer_waters_kJ_per_mol": -12.1}, {"hydrogen_bonds_given_to_the_outer_waters": 1, "hydrogen_bonds_taken_from_them": 1, "ωB97M-V_charge_on_them_e": 0.16, "ωB97M-V_chemical_potential_less_that_with_no_outer_waters_kJ_per_mol": -9.1}, {"hydrogen_bonds_given_to_the_outer_waters": 1, "hydrogen_bonds_taken_from_them": 2, "ωB97M-V_charge_on_them_e": 0.17, "ωB97M-V_chemical_potential_less_that_with_no_outer_waters_kJ_per_mol": -8.6}]}, {"species": "[TaF₄(OH)₂]⁻", "spin": "singlet", "coordination_number": 6, "shape": "octahedral", "opposite_each_other": ["F and F", "F and OH", "F and OH"], "bonds_to_the_centre": [{"donor": "F", "B3LYP-D4_lengths_Å": [1.951, 1.952, 1.965, 1.966], "ωB97M-V_bond_orders": [0.65, 0.65, 0.63, 0.63]}, {"donor": "OH", "B3LYP-D4_lengths_Å": [1.937, 1.937], "ωB97M-V_bond_orders": [0.88, 0.88]}], "ωB97M-V_charges_e": {"Ta": 2.14, "F, on average": -0.58, "OH, on average": -0.41}, "most_positive_proton": {"on": "O", "ωB97M-V_charge_e": 0.416, "B3LYP-D4_bond_length_Å": 0.968}, "ωB97M-V_levels_eV": {"highest filled": -11.455, "lowest empty": 0.896}, "ωB97M-V_dipole_D": 6.82, "ωB97M-V_SMD_solvation_energy_kJ_per_mol": -258.4, "CCSD_T1_diagnostic": 0.0176, "B3LYP-D4_zero_point_energy_kJ_per_mol": 83.9, "symmetry_number": 2, "searched": {"relaxations by the learned potential": 704, "constitutions ranked by DFT": 18, "forms that DFT began to relax": 20}, "other_forms": [{"form": "[TaOF₄(H₂O)]⁻", "spin": "singlet", "shape": "octahedral", "donors": {"F": 4, "O": 1, "H₂O": 1}, "free_energy_above_it_with_no_outer_waters_kJ_per_mol": {"ωB97M-V": 10.9, "PBE0-D3(BJ)": 9.6, "r²SCAN-D4": 11.5, "LC-ωPBE-D3(BJ)": 14.0}}], "B3LYP-D4_harmonic_wavenumbers_cm⁻¹": "100 115 116 172 191 194 238 240 269 273 295 333 442 506 516 526 552 606 683 3826 3833", "B3LYP-D4_atoms_Å": "Ta 0.000 0.000 0.000; F 1.806 0.266 0.689; F 0.327 -1.919 0.265; F 0.828 -0.011 -1.783; F -1.644 -0.532 -0.907; O -0.827 0.036 1.751; O -0.333 1.895 -0.225; H -1.241 0.775 2.219; H -0.754 2.519 0.383", "forms_compared_with_outer_waters": {"about": "Each is from its own search, and as DFT left it. Their free energies are by ωB97M-V and the learned potential's vibrations, and are unsure by about 10 kJ/mol. ", "forms": [{"form": "[TaF₄(OH)₂]⁻", "spin": "singlet", "shape": "octahedral", "donors": {"F": 4, "OH": 2}, "free_energy_kJ_per_mol": 0}, {"form": "[TaOF₄(H₂O)]⁻", "spin": "singlet", "shape": "octahedral", "donors": {"F": 4, "O": 1, "H₂O": 1}, "free_energy_kJ_per_mol": 13}]}, "its_clusters_with_outer_waters": [{"hydrogen_bonds_given_to_the_outer_waters": 2, "hydrogen_bonds_taken_from_them": 6, "ωB97M-V_charge_on_them_e": -0.09, "B3LYP-D4_bonds_to_the_centre_Å": {"F": [1.956, 1.97, 1.984, 1.988], "OH": [1.889, 1.939]}, "ωB97M-V_chemical_potential_less_that_with_no_outer_waters_kJ_per_mol": 4.1}], "the_first_cluster's_B3LYP-D4_atoms_Å": "Ta 0.000 0.000 0.000; F 1.093 0.613 1.503; F 0.722 -1.808 0.305; F 1.588 0.394 -1.130; F -0.796 -0.769 -1.647; O -1.500 -0.544 1.103; O -0.756 1.696 -0.347; H -2.291 0.014 1.362; H -1.668 2.097 -0.326; O -3.573 0.876 1.981; H -3.323 0.911 2.937; H -4.406 0.342 1.921; O -5.795 -0.645 1.644; H -6.584 -0.125 1.428; H -5.525 -1.079 0.790; O 1.639 -0.700 3.905; H 1.844 -0.056 4.600; H 1.577 -0.173 3.085; O -4.849 -1.823 -0.602; H -4.402 -1.097 -1.100; H -4.105 -2.328 -0.198; O -1.741 -4.056 3.053; H -1.449 -3.188 3.405; H -2.063 -3.829 2.153; O -2.609 0.733 4.548; H -3.252 0.439 5.211; H -2.041 -0.058 4.370; O -3.296 2.400 -0.201; H -3.659 3.299 -0.192; H -3.486 1.999 0.685; O -3.505 0.196 -1.967; H -3.498 1.004 -1.411; H -2.584 -0.119 -1.947; O -1.048 -1.386 3.731; H -0.096 -1.196 3.907; H -1.163 -1.142 2.785; O 2.201 3.003 -1.896; H 1.420 3.513 -1.635; H 1.985 2.086 -1.635; O -1.273 -3.521 -1.828; H -1.890 -3.702 -2.554; H -1.063 -2.570 -1.911; O -2.625 -3.040 0.564; H -2.155 -3.335 -0.250; H -2.212 -2.169 0.770"}], "run_times": ["a search by a learned potential (OrbMol-v2, with a cheap continuum), with single points by B3LYP-D4 in C-PCM water in PySCF, 4 runs (2 to 13 atoms): 18 to 112 s each on 8 vCPUs (AMD EPYC).", "relaxation of the likeliest forms by B3LYP-D4 in C-PCM water, in PySCF, 7 runs (2 to 10 atoms): 16 to 444 s each on 4 vCPUs (AMD EPYC, Intel Xeon).", "a search by a learned potential (OrbMol-v2, with a cheap continuum), with single points and forces by B3LYP-D4 in C-PCM water in PySCF, 2 runs (12 to 13 atoms): 106 to 176 s each on 8 vCPUs (AMD EPYC, Intel Xeon).", "a search by a learned potential (OrbMol-v2, with a cheap continuum and a closed-shell stand-in for the centre), with single points and forces by B3LYP-D4 in C-PCM water in PySCF, 3 runs (10 to 13 atoms): 93 to 124 s each on 8 vCPUs (AMD EPYC, Intel Xeon).", "vibrations by B3LYP-D4 in C-PCM water, in PySCF, 7 runs (2 to 10 atoms): 5 to 228 s each on 4 vCPUs (AMD EPYC).", "def2-TZVPD single points in PySCF, in four functionals in SMD water, and in ωB97M-V also in C-PCM and a vacuum, 10 runs (2 to 10 atoms): 9 to 423 s each on 4 vCPUs (AMD EPYC).", "a search for forms with more bound waters by a learned potential (OrbMol-v2, with a cheap continuum), with single points by B3LYP-D4 in C-PCM water in PySCF, 2 runs (12 to 13 atoms): 23 to 27 s each on 8 vCPUs (AMD EPYC, Intel Xeon).", "a search of outer waters by a learned potential (OrbMol-v2, with a cheap continuum), 8 runs (38 to 49 atoms): 374 to 912 s each on 32 vCPUs (AMD EPYC, Intel Xeon).", "relaxation with outer waters by B3LYP-D4 in C-PCM water, in PySCF, 13 runs (38 to 49 atoms): 313 to 1,249 s each on 16 vCPUs (AMD EPYC, Intel Xeon).", "a search of outer waters by a learned potential (OrbMol-v2, with a cheap continuum), with a closed-shell stand-in for the centre, 5 runs (45 to 49 atoms): 962 to 1,338 s each on 32 vCPUs (AMD EPYC).", "def2-TZVPD single points in PySCF, in three functionals in SMD water, 5 runs (45 to 49 atoms): 758 to 1,158 s each on 16 vCPUs (AMD EPYC, Intel Xeon).", "vibrations with outer waters by B3LYP-D4 in C-PCM water, in PySCF, 7 runs (38 to 46 atoms): 856 to 1,583 s each on 32 vCPUs (AMD EPYC, Intel Xeon).", "def2-TZVPD single points in PySCF, in three functionals in SMD water, 3 runs (38 atoms): 551 to 857 s each on 8 vCPUs (AMD EPYC, Intel Xeon).", "a search by a learned potential (OrbMol-v2, with a cheap continuum and a closed-shell stand-in for the centre), with single points by B3LYP-D4 in C-PCM water in PySCF (12 atoms): 82 s on 8 vCPUs (AMD EPYC)."]}